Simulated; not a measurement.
{"formula": "TiCl4", "space_group": "P2_1/c", "property": "electric field gradients and quadrupole couplings", "method": {"name": "r²SCAN+rVV10", "program": "dft", "known_error": "In our tests on 74 crystals, 83 quadrupole couplings of various elements lay typically 10% from the measured ones, and within 25% four times in five, though small ones can be far off."}, "notes": ["The gradients are for atoms at rest. Vzz is the tensor's principal value of largest size. A coupling is the size of eQVzz/h, for the isotope's tabulated quadrupole moment Q (Stone, IAEA, INDC(NDS)-0833, 2021). A site's number counts its element's sites in the structure's order.", "The remaining notes are on the crystal's structure and ground state.", "A real form can lie above another if it is made at high pressure or temperature. DFT can also misrank two forms, as r²SCAN puts rutile above anatase, and hcp Co above bcc.", "In a crystal of molecules, the gap in r²SCAN+rVV10 was typically 35 to 45% narrower than by G₀W₀ in our tests."], "caution": "The crystal's structure or ground state is in some doubt; see the notes after the results.", "structure": {"cell": {"a": 9.558, "b": 6.406, "c": 9.577, "beta": 102.05}, "sites": [["Ti", "4e", 0.25, 0.0786, 0.3698], ["Cl", "4e", 0.0676, 0.0767, 0.1911], ["Cl", "4e", 0.1916, 0.581, 0.0495], ["Cl", "4e", 0.311, 0.1009, 0.9274], ["Cl", "4e", 0.427, 0.5832, 0.8065]], "relaxed_in": "r²SCAN+rVV10", "starting_structure": "a measured one from the Crystallography Open Database"}, "values": {"sites": {"Ti": {"Vzz_1e21_V_per_m2": 0.29, "asymmetry": 0.63, "isotope": "49Ti", "quadrupole_coupling_size_MHz": 1.75, "highest_NQR_line_MHz": 0.359}, "Cl1": {"Vzz_1e21_V_per_m2": 6.07, "asymmetry": 0.03, "Vzz_axis": "towards a neighbouring Ti", "isotope": "35Cl", "quadrupole_coupling_size_MHz": 12.0, "highest_NQR_line_MHz": 5.99}, "Cl2": {"Vzz_1e21_V_per_m2": 6.0, "asymmetry": 0.05, "Vzz_axis": "towards a neighbouring Ti", "isotope": "35Cl", "quadrupole_coupling_size_MHz": 11.9, "highest_NQR_line_MHz": 5.93}, "Cl3": {"Vzz_1e21_V_per_m2": 5.94, "asymmetry": 0.02, "Vzz_axis": "towards a neighbouring Ti", "isotope": "35Cl", "quadrupole_coupling_size_MHz": 11.7, "highest_NQR_line_MHz": 5.87}, "Cl4": {"Vzz_1e21_V_per_m2": 6.02, "asymmetry": 0.03, "Vzz_axis": "towards a neighbouring Ti", "isotope": "35Cl", "quadrupole_coupling_size_MHz": 11.9, "highest_NQR_line_MHz": 5.95}}}, "ground_state": {"method": "r²SCAN+rVV10", "program": "dft", "energy_above_hull_meV_per_atom": 12, "magnetic_order": "none"}, "notes_on_the_results": {"notes": ["By Löwdin's projections, Cl1's p orbital along the axis of Vzz holds 1.68 electrons, and the two across it 1.83 each on average; Cl2's p orbital along the axis of Vzz holds 1.68 electrons, and the two across it 1.83 each on average; Cl4's p orbital along the axis of Vzz holds 1.68 electrons, and the two across it 1.83 each on average. These counts move charge from anions to cations, so they compare only between sites with like neighbours, and to about 0.03 electron. In our tests an imbalance of under 0.2 electron followed the gradient poorly.", "The remaining notes are on the crystal's structure and ground state.", "The crystal lies 12 meV per atom above another structure of this formula, one built by analogy with a form of TiI₄, in space group C2/c."]}, "run_times": {"this_property": ["r²SCAN+rVV10 single point with electric field gradients (20 atoms, 72 k-points): 13 s on 16 vCPUs (AMD EPYC).", "r²SCAN+rVV10 single point (20 atoms, 72 k-points): 18 s on 16 vCPUs (AMD EPYC).", "Together these used 8.3 vCPU-minutes."]}}